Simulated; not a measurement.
{"formula": "RbY(TeO3)2", "space_group": "Pnma", "property": "relaxed structure and ground state", "method": {"name": "B3LYP", "program": "dft", "in_general": "The crystal is relaxed with density functional theory in a plane-wave PAW code, using B3LYP, a hybrid functional that was fitted to molecules, with a fifth of exact exchange, with spin. DFT starts from a learned potential's guess (PET-MAD or PET-OMat) where that lies near the starting structure, and from the starting structure too where the guess goes far. A few collinear magnetic orders are tried wherever a moment survives, and the relaxation keeps the starting symmetry unless such an order lowers it. All this is at 0 K, for perfectly ordered crystals, without zero-point energy, spin–orbit coupling, a Hubbard U or long-range dispersion forces. Here r²SCAN relaxes each crystal first and searches its magnetic orders. B3LYP then relaxes it again on a coarser k-mesh, and its energy is corrected to the usual mesh by the change that r²SCAN shows between the two. In HSE06, where we tested it, that leaves an error of about 2 meV per atom in an insulator, and up to 20 in a metal. Where both functionals give a crystal no moments and a gap of over 0.15 eV, and r²SCAN shows that the coarser mesh displaces its structure, that is corrected in the same way."}, "structure": {"cell": {"a": 14.226, "b": 6.075, "c": 9.188}, "sites": [["Rb", "4c", 0.1213, 0.25, -0.0095], ["Y", "4c", 0.3964, 0.25, 0.7998], ["Te", "4c", 0.2002, 0.25, 0.5088], ["Te", "4c", 0.4325, 0.25, 0.2129], ["O", "4c", 0.3245, 0.25, 0.5763], ["O", "4c", 0.4681, 0.25, 0.0186], ["O", "8d", -0.004, 0.5152, 0.7842], ["O", "8d", 0.2075, 0.0112, 0.3813]], "relaxed_in": "B3LYP", "starting_structure": "a measured one from the Crystallography Open Database", "before_relaxation": {"space_group": "Pnma", "cell": {"a": 13.728, "b": 6.041, "c": 8.632}, "sites": [["Rb", "4c", 0.1349, 0.25, 0.0065], ["Y", "4c", 0.4079, 0.25, 0.7876], ["Te", "4c", 0.1952, 0.25, 0.5048], ["Te", "4c", 0.4224, 0.25, 0.2177], ["O", "4c", 0.3275, 0.25, 0.5574], ["O", "4c", 0.4779, 0.25, 0.0215], ["O", "8d", 0.0092, 0.5141, 0.8013], ["O", "8d", 0.1981, 0.0138, 0.3682]]}}, "values": {"volume_Å3_per_atom": 19.85, "density_g_per_cm3": 4.4, "formation_energy_eV_per_atom": -2.002, "band_gap_eV": 5.04, "least_direct_gap_eV": 5.04, "magnetic_order": "none"}, "measured": ["Measured at 298 K: a = 13.728 Å, b = 6.041 Å and c = 8.632 Å (Kim et al., Inorganic Chemistry, 2014; COD 4341955). The relaxed volume is 10.9% larger. In the measured cell, the relaxed fractional coordinates put every atom within 0.24 Å of its measured place."], "notes_on_the_results": {"notes": ["Relaxed RbY(TeO₃)₂: space group Pnma, 40 atoms in the primitive cell, 19.85 Å³ per atom, 4.40 g/cm³", "Neighbours: Rb has 8 O at 3.02 to 3.23 Å. Y has 6 O (1 at 2.25, 2 at 2.28 and 3 at 2.29 Å) [YO₆ octahedron]. Te1 and Te2 have 3 O at 1.85 to 1.87 Å [TeO₃ trigonal pyramid]. O1 and O3 have 1 Te at 1.87 Å, 1 Y at 2.28 to 2.29 Å and 2 Rb at 3.02 to 3.23 Å. O2 has 1 Te at 1.85 Å and 1 Y at 2.25 Å. O4 has 1 Te at 1.87 Å, 1 Y at 2.29 Å and 1 Rb at 3.07 Å.", "Formation energy: −2.002 eV per atom, from bcc Rb (space group Im-3m), hcp Y (space group P6_3/mmc, antiferromagnetic in the lowest state that our search found in B3LYP, unlike the real metal), trigonal Te (space group P3_121) and O₂ molecules.", "Magnetism: no moments.", "r²SCAN had relaxed the crystal to 18.18 Å³ per atom.", "Band gap (B3LYP): 5.04 eV, direct, at Γ. On this structure r²SCAN's gap is 3.83 eV, and direct."]}, "run_times": {"this_calculation": ["The learned potential PET-MAD, first guess at the structure, which DFT may not use (40 atoms): 11 s on 4 vCPUs (Intel Xeon).", "r²SCAN single point, 3 runs (40 atoms): from 16 s (12 k-points, spin-polarised) to 19 s (48 k-points) on 16 vCPUs, summing to 52 s.", "r²SCAN single point (40 atoms, 6 k-points): 28 s on 4 vCPUs (Intel Xeon).", "r²SCAN relaxation (40 atoms, 12 k-points, 6 steps): 13 s on 16 vCPUs (AMD EPYC).", "B3LYP relaxation (40 atoms, 6 k-points, 7 steps): 83 s on 16 vCPUs (AMD EPYC).", "r²SCAN single point with band energies, 2 runs (40 atoms, 12 k-points): 9 s (bands at 7 k-points) and 37 s (bands at 80 k-points) on 16 vCPUs (AMD EPYC).", "B3LYP single point (40 atoms, 8 k-points): 18 s on 32 vCPUs (AMD EPYC).", "Together these used 64 vCPU-minutes."]}}